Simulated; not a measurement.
{"material": "amorphous Sb₃₁Ge₂₃P₇Se₃₉", "nominal_atomic_percent": {"Ge": 23.0, "P": 7.0, "Sb": 31.0, "Se": 39.0}, "how_its_cells_were_made": "A learned potential (a NEP) cooled 6 melts of about 100 atoms (starting temperature 1200 K) at 0.7 K/ps, under 0.3 GPa, and another, PET-MAD, annealed them. VASP, in r²SCAN+rVV10 without spin, then relaxed each glass's atoms and volume at 0 K. The melts were cooled under a load, which was chosen to bring six trial glasses near their measured densities. So fast a quench leaves more disorder than a real glass has, and the composition may really crystallise or unmix.", "cells": 6, "density": {"method": "The volume that VASP's r²SCAN+rVV10 gave after the learned potential's quench.", "known_error": "It was about 4% under the measured density in 32 chalcogenide glasses and films.", "g_per_cm3": 5.18}, "thermal_conductivity": {"method": "Calculated by the harmonic theory of Allen and Feldman, in r²SCAN+rVV10 without spin, by our plane-wave PAW DFT code. That relaxed each cell's atoms again at its volume, to 0.003 eV/Å, and found its force constants by perturbation theory, at 300 eV and Γ. They were interpolated to 4×4×4 wavevectors, with the long-ranged forces of the Born charges. Those forces are left out in cells 3, 4, 5 and 6, and the levels there are smeared by 0.05 eV. A mode's diffusivity sums its couplings to the others by the heat flux, and we gave that sum's delta function a Gaussian's standard deviation of 0.38 to 0.39 meV, which is four spacings of the lower half of the modes. The modes have Bose–Einstein statistics, and the structure is frozen at every temperature. Anharmonicity, the long free paths of sound waves, any electrons' heat and a film's interfaces are left out.", "known_error": "It usually reads low, and it failed its check on changes. For about 35 chalcogenide glasses and films at room temperature, it gave a median of about 0.75 of the measured value, and 0.6 to 1.15 for eight in ten. Most bulk selenides read about 0.7, as did Ge₂Sb₂Te₅, the best-measured film, while one laboratory's films and two Te-rich glasses mostly read high. It followed the changes among bulk Ge–Ga–Se glasses, but among like tellurides it did worse than assuming none. Other temperatures are unchecked, and many such glasses soften or crystallise below 600 K.", "numerical_tests": "In tests on about ten chalcogenide cells, another k-point moved the value at 300 K by up to 4%, and the recommended 500 eV by about 1% at most. Leaving out the Born charges' forces lowered it by 2 to 6%. VASP's force constants, with our own sum, gave 7% more in one cell. Twice the atoms moved GeSe₂'s by −1 ± 3%.", "cautions": ["Some of these results are doubtful; see the notes after them."], "at_300_k_w_per_m_k": 0.176, "its_standard_error_over_the_cells": 0.004, "by_cell_at_300_k_w_per_m_k": {"1": 0.173, "2": 0.178, "3": 0.186, "4": 0.183, "5": 0.171, "6": 0.162}, "thermal_diffusivity_at_300_k_mm2_per_s": 0.125, "by_temperature_w_per_m_k": {"100 K": 0.16, "150 K": 0.169, "200 K": 0.173, "250 K": 0.175, "300 K": 0.176, "400 K": 0.177, "500 K": 0.177, "600 K": 0.177}, "notes_on_the_results": {"cautions": ["In cells 4 and 5, some interpolated modes away from Γ are imaginary, and are left out.", "Cell 6: Its response to a field was very uneven, or off by over 10% by the program's estimate, so it was run again without the field."]}}, "minimum_thermal_conductivity": {"method": "Cahill and Pohl's formula, for comparison, with the speeds of sound from Voigt's averages of VASP's r²SCAN+rVV10 elastic constants. For those a learned potential proposed how the ions follow a strain.", "known_error": "It reads high. For about 35 chalcogenides, the value at 300 K was a median 1.3 times the measured one, and 1.1 to 2.1 for eight in ten. Such cells' Young's moduli average about 14% under the measured ones, so the speeds are probably a little low.", "longitudinal_and_transverse_speeds_km_per_s": [2.71, 1.49], "at_300_k_w_per_m_k": 0.34, "at_high_temperature_w_per_m_k": 0.34}, "thermodynamics": {"method": "Our harmonic sums over the same r²SCAN+rVV10 modes of our DFT code, at constant volume.", "known_error": "They weren't checked against measurements. They leave out anharmonicity, expansion, the glass transition and the configurational entropy.", "heat_capacity_j_per_g_k": {"100 K": 0.205, "150 K": 0.24, "200 K": 0.257, "250 K": 0.266, "300 K": 0.272, "400 K": 0.277, "500 K": 0.28, "600 K": 0.282}, "vibrational_entropy_at_300_k_j_per_k_and_mole_of_atoms": 41.5, "zero_point_energy_mev_per_atom": 25.5}, "vibrations": {"method": "Our sums over the same harmonic r²SCAN+rVV10 modes and Allen–Feldman diffusivities of our DFT code, with the cells pooled. A participation ratio is 1 where all atoms share a mode's energy equally.", "known_error": "They weren't checked against measurements. In four cells of various glasses, VASP's wavenumbers agreed within about 5 cm⁻¹ (root mean square). So small a cell describes the lowest band poorly, and overstates a localised mode's participation ratio.", "columns": ["per cent of the modes", "their mean diffusivity in mm²/s", "per cent of the conductivity at 300 K", "their mean participation ratio at Γ", "per cent of the infrared intensity at Γ, by the Born charges of cells 1 and 2"], "by_wavenumber_per_cm": {"0 to 50": [14.4, 0.347, 42.0, 0.43, 3.9], "50 to 100": [29.1, 0.171, 41.6, 0.45, 15.3], "100 to 150": [16.0, 0.068, 8.9, 0.26, 20.2], "150 to 200": [17.2, 0.038, 5.2, 0.17, 26.9], "200 to 250": [11.9, 0.019, 1.7, 0.1, 18.5], "250 to 300": [7.1, 0.01, 0.5, 0.06, 9.9], "300 to 350": [2.4, 0.001, 0.0, 0.03, 3.1], "350 to 400": [1.1, 0.001, 0.0, 0.02, 1.0], "400 to 450": [0.8, 0.0, 0.0, 0.03, 1.2], "450 to 500": [0.1, 0.0, 0.0, 0.02, 0.0]}}, "run_times": ["r²SCAN+rVV10 relaxation, perturbation theory with a field and Allen–Feldman sums in our DFT code, 3 runs (100 atoms): 908 to 1,136 s each on 16 vCPUs (AMD EPYC).", "r²SCAN+rVV10 relaxation, perturbation theory and Allen–Feldman sums in our DFT code, 4 runs (100 atoms): 800 to 1,167 s each on 16 vCPUs (AMD EPYC)."]}